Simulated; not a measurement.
{"formula": "YCu", "space_group": "Pm-3m", "property": "relaxed structure and ground state", "method": {"name": "PBE0", "program": "dft", "in_general": "The crystal is relaxed with density functional theory in a plane-wave PAW code, using PBE0, a hybrid functional with a quarter of exact exchange, with spin. DFT starts from a learned potential's guess (PET-MAD or PET-OMat) where that lies near the starting structure, and from the starting structure too where the guess goes far. A few collinear magnetic orders are tried wherever a moment survives, and the relaxation keeps the starting symmetry unless such an order lowers it. All this is at 0 K, for perfectly ordered crystals, without zero-point energy, spin–orbit coupling, a Hubbard U or long-range dispersion forces. Here r²SCAN relaxes each crystal first and searches its magnetic orders. PBE0 then relaxes it again on a coarser k-mesh, and its energy is corrected to the usual mesh by the change that r²SCAN shows between the two. In HSE06, where we tested it, that leaves an error of about 2 meV per atom in an insulator, and up to 20 in a metal. Where both functionals give a crystal no moments and a gap of over 0.15 eV, and r²SCAN shows that the coarser mesh displaces its structure, that is corrected in the same way."}, "notes": ["PBE0 began from r²SCAN's result, and ran on a coarser k-mesh. Its energy is corrected to the usual mesh by the change that r²SCAN shows between the two, which in a metal leaves it uncertain by 5 to 20 meV per atom."], "structure": {"cell": {"a": 3.489}, "sites": [["Y", "1a", 0, 0, 0], ["Cu", "1b", 0.5, 0.5, 0.5]], "relaxed_in": "PBE0", "starting_structure": "a calculated one from the Materials Project", "before_relaxation": {"space_group": "Pm-3m", "cell": {"a": 3.458}, "sites": [["Y", "1a", 0, 0, 0], ["Cu", "1b", 0.5, 0.5, 0.5]]}}, "values": {"volume_Å3_per_atom": 21.24, "density_g_per_cm3": 5.96, "formation_energy_eV_per_atom": -0.215, "band_gap_eV": 0.0, "magnetic_order": "none"}, "notes_on_the_results": {"notes": ["Relaxed YCu: space group Pm-3m, 2 atoms in the primitive cell, 21.24 Å³ per atom, 5.96 g/cm³", "Neighbours: Y has 8 Cu at 3.02 Å and 6 Y at 3.49 Å. Cu has 8 Y at 3.02 Å and 6 Cu at 3.49 Å.", "Formation energy: −0.215 eV per atom, from hcp Y (space group P6_3/mmc, ferromagnetic in the lowest state that our search found in PBE0, unlike the real metal) and fcc Cu (space group Fm-3m).", "Magnetism: no moments. No lower state with moments came from a search in r²SCAN.", "r²SCAN had relaxed the crystal to 20.77 Å³ per atom.", "Band gap (PBE0): none, so it is a metal."]}, "run_times": {"this_calculation": ["r²SCAN single point, 12 runs: from 5 s (2 atoms, 256 k-points, spin-polarised) to 14 s (2 atoms, 5,324 k-points) on 4 vCPUs, summing to 90 s.", "r²SCAN relaxation, 2 runs (2 atoms): 6 s (2,000 k-points, 2 steps) and 11 s (5,324 k-points, 4 steps) on 4 vCPUs (AMD EPYC).", "PBE0 relaxation (2 atoms, 11×11×11 k-mesh, 4 steps): 2.4 min on 16 vCPUs (Intel Xeon).", "Together these used 46 vCPU-minutes."]}}